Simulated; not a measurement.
{"defect": "interstitial O", "place": "6.9 Å into the amorphous In₂O₃ from interface 1, amorphous In₂O₃ under amorphous HfO₂", "stack": "amorphous HfO₂ on amorphous In₂O₃", "series": ["interstitial O in a stack of amorphous HfO₂ on amorphous In₂O₃, by its depth at interface 1, amorphous In₂O₃ under amorphous HfO₂"], "model": "The clean cell has 250 atoms and is 11.0 × 11.0 Å in the plane. It repeats 14 Å of amorphous In₂O₃ and 12 Å of amorphous HfO₂, with no vacuum. The periodic stack has 14 Å of amorphous In₂O₃ and 12 Å of amorphous HfO₂, with two abrupt interfaces and no hydrogen. Both glasses were melted and quenched together, with walls to keep their cations from mixing, on the learned potential NEP89, and then annealed on the learned potential PET-MAD, while a restraint kept the layers from polarising along the normal. This one was chosen from 8 that r²SCAN relaxed, by their energies, gaps, built-in fields and odd coordinations. r²SCAN aged it by keeping whichever of 420 local disturbances lowered it without ordering the glass further, and relaxed its atoms and its period at a fixed area. It is one model of many possible local structures.", "method": "Plane-wave PAW DFT in our DFT code, with waves that fade out about a cutoff of 510 eV and end at 561, the one k-point (¼, ¼, ¼) and 0.01 eV of Gaussian smearing. The meta-GGA r²SCAN and the screened hybrid HSE06 each relaxed all the atoms, at a fixed lattice. The learned potential PET-MAD, which knows no charge, relaxed 78 starts near this site and proposed 30 forms. Rough neutral single points, and then the relaxed states' orbitals, suggested which charges could be stable with the Fermi level between about -0.2 and 2.3 eV on HSE06's scale below. No charge past ±4 was tried, nor past ±2 in a cell that differs from the clean one only by an O atom or an added H. r²SCAN relaxed the likeliest forms, and some that were built by rule, with the charge +2, +1, 0, −1 or −2. In each charge that it held, it also relaxed any new form among the lowest two that another learned potential found from those forms and 32 or more distortions. That search had two rounds, whose starts and forms are counted together, repeats included. The second had more and other distortions, and handed up to twice as many forms to r²SCAN. HSE06 relaxed the lowest of them and further starts, with the charge +2, +1, 0, −1 or −2. Each charge's lowest state was then solved again, in every functional, with a free spin and a search for lower electronic states. A charge counts only if it stays at the defect. Its periodic images are removed by this study's own solution of Komsa and Pasquarello's model, with a Gaussian charge and a fitted dipole between layers of calculated permittivity, lined up at the far atoms. As a check, HSE06 relaxed each state again in a cell of twice the area, without that search. A layer's band edges are calculated apart, in the same functional on a k-mesh, and lined up by the potential at its inner atoms. They are the bulk material's, and lack a thin layer's confinement, though a monolayer's are those of the lone sheet. A crystal's have r²SCAN's shift from spin–orbit coupling, which nothing else has, and a glass's lie in the tails of its bands. No energy has vibrations or temperature.", "known_errors": "Against 10 measured levels of dangling bonds at Si and SiC under SiO₂, HSE06 was 0.58 eV off on average (28% of the gap). That failed our check, as it did no better between like cases than predicting no change. On Si its +1/0 levels were on average 0.31 eV too low (28%), and its 0/−1 levels 0.13 eV too high (12%). On SiC those of a C adatom over a second-layer C, which may not be the measured centre, were 2.01 eV too high (62%). Against 46 measured levels of main-group defects in bulk crystals, placed in the middle of such stacks' channels, HSE06 gave a value for 43, and was 0.13 eV off on average (7% of the gap). That missed our marks, but beat predicting no change between like cases. Against 24 measured levels of transition metals placed likewise, HSE06 was 0.18 eV off on average (13% of the gap). That passed our check. Against 9 measured levels in insulators, which are less surely assigned, HSE06 gave a value for 7, and was 0.54 eV off on average (8% of the insulator's calculated gap), mostly too low. That missed our marks, but beat predicting no change between like cases. Against 36 measured valence offsets at insulators, HSE06 was 0.73 eV off on average (36% of their size), mostly too low. That missed our marks, but beat predicting no change between like cases. HSE06's isotropic hyperfine couplings were a median of 22% from 9 measured ones. That missed our marks, but beat predicting no change between like cases. A 4×4 k-mesh moved r²SCAN's formation energies of seven defects by up to 0.03 eV (about 1%) in a stack on Si that is 12 Å wide, and a Si vacancy's by 0.18 eV (about 5%) in one of 11 Å. The search for forms had one round unless the method says two, and it can miss a lower one, above all in a glass. After one round, a harder search put some charge over 0.1 eV lower in r²SCAN in 18 of 70 random defects, by 0.55 eV on average (19% of those formation energies) and up to 1.3. After two, a third round did so in 8 of 50 others, by 0.47 eV on average (23% of those formation energies) and up to 1.0. A state with fewer than two unpaired electrons had our DFT code's light search for lower electronic states, and its standard one lowered none of 180 such states. In 139 defects, VASP's r²SCAN levels on the same structures differed by 0.02 eV on average (0.8% of the first layer's HSE06 gap).", "notes": ["A level within about 1 eV of an edge of amorphous In₂O₃ may be that of a carrier which the glass traps by itself, beside the defect.", "In charge +2 it lies 4.9 Å into the amorphous In₂O₃ from interface 1, amorphous In₂O₃ under amorphous HfO₂.", "In charge +1 it lies 5.4 Å into the amorphous In₂O₃ from interface 1, amorphous In₂O₃ under amorphous HfO₂.", "In charge −1 it lies 3.0 Å into the amorphous In₂O₃ from interface 1, amorphous In₂O₃ under amorphous HfO₂.", "In charge −2 it lies 3.3 Å into the amorphous In₂O₃ from interface 1, amorphous In₂O₃ under amorphous HfO₂.", "At a level outside the gap of amorphous In₂O₃, one of the two charges would in time give its carrier to those bands. It stays at the defect here, since this thin cell's gap is wider or its own atoms hold it."], "conventions": "Edges, levels and orbitals count from each functional's own valence edge of amorphous In₂O₃, where that layer comes nearest to the defect. A formation energy has the Fermi level there, and exchanges atoms with O₂ molecules. Atoms keep their numbers in the clean stack. The near atoms' places count from the defect's centre, with z across the layers. Each is at its periodic image nearest that, so a bond may cross the cell's edge. An IAO charge is an atom's charge in our DFT code's intrinsic atomic orbitals. A distortion includes any shift of whole layers against each other, which so small a cell can exaggerate.", "band_edges_eV": {"HSE06": {"amorphous In₂O₃": {"valence": 0.0, "conduction": 2.04}, "amorphous HfO₂": {"valence": -0.19, "conduction": 5.37}}, "HISS": {"amorphous In₂O₃": {"valence": 0.0, "conduction": 2.96}, "amorphous HfO₂": {"valence": -0.21, "conduction": 6.14}}, "TASK": {"amorphous In₂O₃": {"valence": 0.0, "conduction": 2.02}, "amorphous HfO₂": {"valence": -0.18, "conduction": 5.14}}, "r²SCAN": {"amorphous In₂O₃": {"valence": 0.0, "conduction": 1.12}, "amorphous HfO₂": {"valence": -0.17, "conduction": 4.27}}}, "lowest held charges as the Fermi level rises through the gap of amorphous In₂O₃": {"HSE06": ["+2", "0", "−2"], "HISS": ["+2", "0", "−2"], "TASK": ["+2", "+1", "−2"], "r²SCAN": ["+2", "+1", "0", "−2"]}, "charge_transition_levels": [{"charges": "+2/+1", "eV": {"HSE06": 1.47, "HISS": 1.94, "TASK": 0.44, "r²SCAN": 0.54}, "against amorphous In₂O₃": {"in the gap": ["HSE06", "HISS", "TASK", "r²SCAN"]}, "in_HSE06": {"both_charges_can_be_the_lowest": false, "mass_weighted_distortion_angstrom_root_u": 12.9, "that without the shift of the whole amorphous In₂O₃ against the rest": 11.3, "note": "The two charges differ in their bonds, so the distortion and any relaxation energy include that rebonding, which may have a barrier.", "from the edges of amorphous In₂O₃, eV": {"over_valence": 1.47, "under_conduction": 0.57}, "from the edges of amorphous HfO₂, eV": {"over_valence": 1.66, "under_conduction": 3.9}, "eV in a cell of twice the area": 1.39}}, {"charges": "+2/0", "eV": {"HSE06": 1.38, "HISS": 1.76, "TASK": 0.66, "r²SCAN": 0.58}, "against amorphous In₂O₃": {"in the gap": ["HSE06", "HISS", "TASK", "r²SCAN"]}, "in_HSE06": {"both_charges_can_be_the_lowest": true, "mass_weighted_distortion_angstrom_root_u": 17.4, "note": "The two charges differ in their bonds, so the distortion and any relaxation energy include that rebonding, which may have a barrier.", "from the edges of amorphous In₂O₃, eV": {"over_valence": 1.38, "under_conduction": 0.65}, "from the edges of amorphous HfO₂, eV": {"over_valence": 1.57, "under_conduction": 3.98}, "eV in a cell of twice the area": 1.35}}, {"charges": "+1/0", "eV": {"HSE06": 1.3, "HISS": 1.57, "TASK": 0.89, "r²SCAN": 0.63}, "against amorphous In₂O₃": {"in the gap": ["HSE06", "HISS", "TASK", "r²SCAN"]}, "in_HSE06": {"both_charges_can_be_the_lowest": false, "mass_weighted_distortion_angstrom_root_u": 14.1, "note": "The two charges differ in their bonds, so the distortion and any relaxation energy include that rebonding, which may have a barrier.", "from the edges of amorphous In₂O₃, eV": {"over_valence": 1.3, "under_conduction": 0.74}, "from the edges of amorphous HfO₂, eV": {"over_valence": 1.49, "under_conduction": 4.06}, "eV in a cell of twice the area": 1.3}}, {"charges": "0/−1", "eV": {"HSE06": 2.6, "HISS": 3.28, "TASK": 1.03, "r²SCAN": 1.45}, "against amorphous In₂O₃": {"over the conduction edge": ["HSE06", "HISS", "r²SCAN"], "in the gap": ["TASK"]}, "in_HSE06": {"both_charges_can_be_the_lowest": false, "mass_weighted_distortion_angstrom_root_u": 21.6, "note": "The two charges differ in their bonds, so the distortion and any relaxation energy include that rebonding, which may have a barrier.", "from the edges of amorphous In₂O₃, eV": {"over_valence": 2.6, "under_conduction": -0.57}, "from the edges of amorphous HfO₂, eV": {"over_valence": 2.79, "under_conduction": 2.76}, "at the fixed atoms of charge −1": {"vertical_level_eV": 0.1, "relaxation_energy_eV": 2.5}, "eV in a cell of twice the area": 2.62}}, {"charges": "0/−2", "eV": {"HSE06": 1.9, "HISS": 2.44, "TASK": 0.76, "r²SCAN": 1.04}, "against amorphous In₂O₃": {"in the gap": ["HSE06", "HISS", "TASK", "r²SCAN"]}, "in_HSE06": {"both_charges_can_be_the_lowest": true, "mass_weighted_distortion_angstrom_root_u": 26.1, "note": "The two charges differ in their bonds, so the distortion and any relaxation energy include that rebonding, which may have a barrier.", "from the edges of amorphous In₂O₃, eV": {"over_valence": 1.9, "under_conduction": 0.14}, "from the edges of amorphous HfO₂, eV": {"over_valence": 2.09, "under_conduction": 3.47}, "eV in a cell of twice the area": 1.89}}, {"charges": "−1/−2", "eV": {"HSE06": 1.2, "HISS": 1.6, "TASK": 0.49, "r²SCAN": 0.63}, "against amorphous In₂O₃": {"in the gap": ["HSE06", "HISS", "TASK", "r²SCAN"]}, "in_HSE06": {"both_charges_can_be_the_lowest": false, "mass_weighted_distortion_angstrom_root_u": 10.8, "note": "The two charges differ in their bonds, so the distortion and any relaxation energy include that rebonding, which may have a barrier.", "from the edges of amorphous In₂O₃, eV": {"over_valence": 1.2, "under_conduction": 0.84}, "from the edges of amorphous HfO₂, eV": {"over_valence": 1.38, "under_conduction": 4.17}, "at the fixed atoms of charge −1": {"vertical_level_eV": 3.0, "relaxation_energy_eV": 1.8}, "at the fixed atoms of charge −2": {"vertical_level_eV": 0.22, "relaxation_energy_eV": 0.97}, "eV in a cell of twice the area": 1.17}}], "U = E(q+1) + E(q−1) − 2E(q), in eV, by q": {"+1": {"HSE06": -0.17, "HISS": -0.37, "TASK": 0.46, "r²SCAN": 0.09}, "0": {"HSE06": 1.3, "HISS": 1.71, "TASK": 0.14, "r²SCAN": 0.82}, "−1": {"HSE06": -1.41, "HISS": -1.69, "TASK": -0.54, "r²SCAN": -0.81}}, "charge_states": [{"charge": "+2", "formation_energy_eV": {"HSE06": -2.04, "HISS": -3.02, "r²SCAN": -0.48}, "in_HSE06": {"net_spin_moment_mu_B": 0, "atoms": [{"atom": "O251", "bonds_angstrom": {"O220": 1.412, "O226": 1.423}, "bond_angles_degrees": [109.8], "iao_charge": 0.0}, {"atom": "In13", "bonds_angstrom": {"O60": 2.039, "O185": 2.064, "O84": 2.087, "O56": 2.104, "O174": 2.167}, "iao_charge": 1.18, "iao_charge_in_the_clean_stack": 1.19}, {"atom": "O90", "bonds_angstrom": {"In38": 2.092, "In1": 2.116, "Hf146": 2.226}, "bond_angles_degrees": [104.7, 105.1, 111.4], "iao_charge": -0.83, "iao_charge_in_the_clean_stack": -0.81}, {"atom": "In21", "bonds_angstrom": {"O225": 2.083, "O130": 2.101, "O89": 2.11, "O113": 2.16, "O104": 2.184}, "iao_charge": 1.2, "iao_charge_in_the_clean_stack": 1.2}, {"atom": "O220", "bonds_angstrom": {"O251": 1.412, "In3": 2.222, "In12": 2.432}, "bond_angles_degrees": [108.4, 108.6, 126.0], "iao_charge": -0.42, "iao_charge_in_the_clean_stack": -0.84}, {"atom": "In46", "bonds_angstrom": {"O120": 2.047, "O97": 2.065, "O57": 2.073, "O64": 2.14, "O225": 2.197}, "iao_charge": 1.21, "iao_charge_in_the_clean_stack": 1.23}, {"atom": "O226", "bonds_angstrom": {"O251": 1.423, "In39": 2.234, "In34": 2.289}, "bond_angles_degrees": [107.6, 109.7, 124.5], "iao_charge": -0.4, "iao_charge_in_the_clean_stack": -0.82}, {"atom": "O129", "bonds_angstrom": {"Hf169": 2.062, "Hf147": 2.111, "Hf166": 2.129}, "bond_angles_degrees": [105.1, 112.8, 131.7], "iao_charge": -0.76, "iao_charge_in_the_clean_stack": -0.78}], "new_bonds_angstrom": {"In13–O174": 2.17, "O220–O251": 1.41, "O226–O251": 1.42}, "broken_bonds_angstrom": {"In13–O90": 2.97, "In21–O220": 3.24, "In46–O226": 2.7, "O129–Hf131": 3.09, "Hf169–O183": 2.93}, "largest_move_of_a_host_atom_angstrom": {"within 5 Å": 0.96, "beyond": 0.66}, "included_correction_for_periodic_images_eV": 0.18, "near_atoms_angstrom": {"O86": [0.1, 1.09, 0.37], "In34": [-1.49, -0.51, 1.38], "In41": [-0.92, -0.17, -2.1], "O226": [0.28, -1.95, 1.46], "O58": [0.49, -1.75, -1.85], "O194": [-2.34, -0.9, -0.67], "In52": [1.45, 2.12, -1.08], "O251": [1.41, -1.29, 2.05], "In30": [0.88, 1.48, 2.34], "O99": [0.92, 0.79, -2.68], "O69": [-2.07, 1.68, -1.49], "In4": [-1.45, 2.78, 0.32], "O217": [-0.56, 0.24, 3.16], "O85": [-2.69, 1.33, 1.2], "In39": [1.02, -3.14, -0.28], "In32": [2.47, -0.7, -2.38], "O109": [2.94, -1.88, -0.64], "O220": [1.63, -1.79, 3.35], "O64": [-2.44, -3.23, 1.21], "O97": [-0.08, -4.65, 1.04], "In3": [0.01, -1.05, 4.68], "In46": [-1.07, -3.93, 2.7], "O120": [-1.33, -2.64, 4.26], "In1": [-1.47, 3.92, 3.92], "In12": [4.01, -1.71, 3.81], "O84": [-3.86, 0.41, 4.94], "O90": [-0.68, 2.85, 5.56], "O185": [-1.63, -0.82, 6.13], "O104": [2.28, 5.23, 3.0], "O57": [-2.35, 5.44, 2.82], "O225": [-0.12, -5.02, 4.35], "In38": [1.37, 3.2, 5.78], "O130": [3.71, -3.77, 4.34], "In21": [1.87, -4.66, 4.84], "In13": [-2.67, 0.9, 6.59], "O113": [1.95, -3.68, 6.76], "O89": [2.69, 4.75, 5.96], "O60": [-3.51, 2.75, 6.83], "O56": [-1.26, 1.68, 7.94], "Hf146": [-1.61, 3.78, 7.36], "O174": [-3.97, -0.57, 7.51], "Hf147": [-2.36, -1.91, 8.04], "O129": [-2.85, -0.82, 9.78], "Hf166": [-4.72, 0.11, 9.34], "Hf169": [-2.63, -1.26, 11.78]}}, "change of HSE06's formation energy in a cell of twice the area, eV": 0.07, "higher_forms_without_the_electronic_search": {"HSE06": [{"eV_higher": 0.12, "net_spin_moment_mu_B": 0, "new_bonds_angstrom": {"In13–O174": 2.16, "In34–O64": 2.47, "In34–O251": 2.38, "In39–O251": 2.18, "O220–O226": 1.4, "O226–O251": 1.45}, "broken_bonds_angstrom": {"In13–O90": 3.03, "In21–O220": 3.24, "In24–O174": 2.66, "In34–O86": 2.8, "In34–O226": 3.32, "In39–O226": 2.81, "In46–O226": 2.53, "O129–Hf131": 3.06, "Hf169–O183": 2.95}}], "r²SCAN": [{"eV_higher": 0.1, "net_spin_moment_mu_B": 0, "new_bonds_angstrom": {"In13–O174": 2.2, "In34–O64": 2.45, "In34–O251": 2.36, "In39–O251": 2.2, "Hf139–O250": 2.69, "O220–O226": 1.42, "O226–O251": 1.49}, "broken_bonds_angstrom": {"In13–O90": 2.86, "In21–O220": 3.16, "In34–O86": 2.74, "In34–O226": 3.34, "In39–O226": 2.81}}, {"eV_higher": 0.49, "net_spin_moment_mu_B": 0, "new_bonds_angstrom": {"In28–O125": 2.41, "In34–O64": 2.49, "In34–O251": 2.22, "In41–O251": 2.21, "In51–O61": 2.32, "O58–O125": 1.5, "O86–O251": 1.47}, "broken_bonds_angstrom": {"In19–O125": 2.6, "In24–O61": 3.05, "In27–O125": 2.57, "In32–O58": 3.62, "In34–O86": 3.01, "In39–O125": 3.0, "In41–O58": 2.71, "In51–O83": 2.8}}]}}, {"charge": "+1", "formation_energy_eV": {"HSE06": -0.57, "HISS": -1.08, "r²SCAN": 0.06}, "in_HSE06": {"net_spin_moment_mu_B": 1, "atoms": [{"atom": "O251", "bonds_angstrom": {"O226": 1.298}, "iao_charge": -0.12}, {"atom": "O226", "bonds_angstrom": {"O251": 1.298, "In39": 2.207, "In34": 2.292}, "bond_angles_degrees": [111.4, 112.9, 132.8], "iao_charge": -0.23, "iao_charge_in_the_clean_stack": -0.82}, {"atom": "In13", "bonds_angstrom": {"O60": 2.053, "O185": 2.07, "O84": 2.075, "O56": 2.099, "O174": 2.195}, "iao_charge": 1.18, "iao_charge_in_the_clean_stack": 1.19}, {"atom": "O90", "bonds_angstrom": {"In38": 2.095, "In1": 2.122, "Hf146": 2.218}, "bond_angles_degrees": [105.6, 107.6, 108.3], "iao_charge": -0.83, "iao_charge_in_the_clean_stack": -0.81}, {"atom": "In34", "bonds_angstrom": {"O88": 2.082, "O217": 2.16, "O85": 2.224, "O194": 2.249, "O226": 2.292, "O64": 2.489}, "iao_charge": 1.23, "iao_charge_in_the_clean_stack": 1.23}, {"atom": "O86", "bonds_angstrom": {"In52": 2.141, "In30": 2.15, "In4": 2.223}, "bond_angles_degrees": [97.8, 98.1, 110.7], "iao_charge": -0.84, "iao_charge_in_the_clean_stack": -0.83}, {"atom": "In46", "bonds_angstrom": {"O120": 2.031, "O97": 2.062, "O57": 2.064, "O225": 2.159, "O64": 2.178}, "iao_charge": 1.21, "iao_charge_in_the_clean_stack": 1.23}], "new_bonds_angstrom": {"In13–O174": 2.2, "In34–O64": 2.49, "O226–O251": 1.3}, "broken_bonds_angstrom": {"In13–O90": 2.95, "In34–O86": 2.81, "In46–O226": 3.18}, "largest_move_of_a_host_atom_angstrom": {"within 5 Å": 0.74, "beyond": 0.61}, "hirshfeld_spins": {"O251": 0.6, "O226": 0.34}, "hyperfine_couplings_MHz": [{"atom": "O251", "isotope": "O-17", "isotropic": -55.8, "principal_values": [-278.9, 53.9, 57.5]}, {"atom": "O226", "isotope": "O-17", "isotropic": -39.0, "principal_values": [-164.1, 20.7, 26.5]}, {"atom": "In34", "isotope": "In-115", "isotropic": -39.7, "principal_values": [-41.8, -39.5, -37.7]}, {"atom": "O220", "isotope": "O-17", "isotropic": -2.7, "principal_values": [-6.9, -0.8, -0.6]}], "localised_orbitals": [{"eV": 2.85, "spin": "down", "filling": 0.0, "share_on_the_near_atoms": 0.76, "largest_shares": {"O251": 0.42, "O226": 0.24}}], "included_correction_for_periodic_images_eV": 0.05, "near_atoms_angstrom": {"O86": [0.14, 1.15, 0.3], "O226": [0.41, -1.71, 1.05], "In34": [-1.62, -0.73, 1.43], "In41": [-0.88, -0.2, -2.1], "O251": [1.41, -1.02, 1.5], "O194": [-2.32, -0.94, -0.69], "O58": [0.54, -1.81, -1.97], "In52": [1.48, 2.1, -1.07], "In30": [0.84, 1.37, 2.32], "O99": [0.95, 0.76, -2.69], "O69": [-2.05, 1.64, -1.49], "In4": [-1.42, 2.73, 0.33], "O85": [-2.65, 1.23, 1.21], "O217": [-0.51, 0.0, 3.14], "In39": [1.09, -3.23, -0.4], "In32": [2.52, -0.74, -2.43], "O109": [3.0, -1.96, -0.72], "O64": [-2.35, -3.1, 1.3], "O88": [-3.33, -0.95, 2.6], "O97": [0.01, -4.57, 1.08], "In46": [-1.0, -3.98, 2.77], "O120": [-1.37, -2.69, 4.29], "In1": [-1.45, 3.95, 3.92], "O84": [-3.87, 0.43, 4.94], "O90": [-0.68, 2.89, 5.59], "O185": [-1.63, -0.81, 6.13], "O57": [-2.26, 5.39, 2.63], "In38": [1.37, 3.26, 5.72], "O225": [-0.14, -5.11, 4.4], "In13": [-2.67, 0.93, 6.55], "O60": [-3.55, 2.77, 6.81], "O56": [-1.3, 1.72, 7.94], "Hf146": [-1.65, 3.81, 7.36], "O174": [-4.01, -0.53, 7.51]}}, "change of HSE06's formation energy in a cell of twice the area, eV": -0.01, "higher_forms_without_the_electronic_search": {"r²SCAN": [{"eV_higher": 0.26, "net_spin_moment_mu_B": 1, "new_bonds_angstrom": {"In13–O174": 2.27, "In34–O251": 2.2, "In39–O251": 2.19, "O226–O251": 1.37}, "broken_bonds_angstrom": {"In13–O90": 2.71, "In34–O226": 3.0, "In39–O226": 2.61}}, {"eV_higher": 1.18, "net_spin_moment_mu_B": 1, "new_bonds_angstrom": {"In28–O125": 2.39, "In34–O251": 2.2, "In39–O251": 2.33, "In41–O251": 2.1, "In51–O61": 2.34, "O58–O125": 1.48}, "broken_bonds_angstrom": {"In19–O125": 2.69, "In24–O61": 3.05, "In32–O58": 3.75, "In34–O86": 2.95, "In39–O125": 3.11, "In41–O58": 2.98, "In51–O83": 2.79}}, {"eV_higher": 1.23, "net_spin_moment_mu_B": 1, "new_bonds_angstrom": {"In28–O125": 2.29, "In32–O251": 2.28, "In41–O251": 2.12, "In48–O57": 2.42, "O58–O251": 1.45}, "broken_bonds_angstrom": {"In19–O125": 2.92, "In32–O58": 3.15, "In39–O125": 3.42, "In41–O58": 3.24}}]}}, {"charge": "0", "formation_energy_eV": {"HSE06": 0.73, "HISS": 0.49, "r²SCAN": 0.68}, "in_HSE06": {"net_spin_moment_mu_B": 0, "atoms": [{"atom": "O251", "bonds_angstrom": {"O86": 1.428, "In34": 2.187, "In41": 2.24}, "bond_angles_degrees": [106.7, 108.7, 114.9], "iao_charge": -0.44}, {"atom": "In13", "bonds_angstrom": {"O60": 2.056, "O185": 2.066, "O84": 2.069, "O56": 2.1, "O174": 2.217}, "iao_charge": 1.18, "iao_charge_in_the_clean_stack": 1.19}, {"atom": "O90", "bonds_angstrom": {"In38": 2.102, "In1": 2.126, "Hf146": 2.231}, "bond_angles_degrees": [103.5, 104.6, 107.6], "iao_charge": -0.83, "iao_charge_in_the_clean_stack": -0.81}, {"atom": "In34", "bonds_angstrom": {"O226": 2.069, "O88": 2.106, "O251": 2.187, "O217": 2.23, "O85": 2.316, "O194": 2.423}, "iao_charge": 1.24, "iao_charge_in_the_clean_stack": 1.23}, {"atom": "O86", "bonds_angstrom": {"O251": 1.428, "In52": 2.17, "In30": 2.209, "In4": 2.333}, "bond_angles_degrees": [100.2, 100.4, 107.2, 111.9, 115.3, 121.5], "iao_charge": -0.42, "iao_charge_in_the_clean_stack": -0.83}], "new_bonds_angstrom": {"In13–O174": 2.22, "In34–O251": 2.19, "In41–O251": 2.24, "O86–O251": 1.43}, "broken_bonds_angstrom": {"In13–O90": 2.89, "In34–O86": 2.97}, "largest_move_of_a_host_atom_angstrom": {"within 5 Å": 0.32, "beyond": 0.55}, "included_correction_for_periodic_images_eV": 0.0, "near_atoms_angstrom": {"O251": [0.0, 0.0, 0.0], "O86": [0.32, 1.34, 0.37], "In34": [-1.46, -0.8, 1.42], "In41": [-0.9, -0.23, -2.04], "O58": [0.52, -1.84, -1.96], "O226": [-0.06, -2.32, 1.46], "O194": [-2.47, -1.0, -0.78], "In52": [1.54, 2.18, -1.22], "O99": [0.99, 0.75, -2.71], "O69": [-2.04, 1.66, -1.46], "In30": [0.92, 1.49, 2.49], "O85": [-2.55, 1.23, 1.21], "O217": [-0.35, 0.05, 3.16], "In4": [-1.48, 2.83, 0.34], "In39": [0.82, -3.1, -0.21], "O109": [2.91, -1.81, -0.57], "In32": [2.5, -0.76, -2.36], "O88": [-3.24, -0.98, 2.53], "In1": [-1.4, 4.01, 3.92], "O84": [-3.77, 0.43, 4.9], "O90": [-0.67, 2.88, 5.57], "O185": [-1.59, -0.82, 6.12], "In38": [1.37, 3.34, 5.8], "In13": [-2.59, 0.95, 6.52], "O60": [-3.5, 2.76, 6.83], "O56": [-1.26, 1.73, 7.94], "Hf146": [-1.61, 3.83, 7.36], "O174": [-3.99, -0.48, 7.47]}}, "change of HSE06's formation energy in a cell of twice the area, eV": -0.01, "higher_forms_without_the_electronic_search": {"HSE06": [{"eV_higher": 0.1, "net_spin_moment_mu_B": 0, "new_bonds_angstrom": {"In13–O174": 2.22, "In30–O251": 2.18, "In41–O86": 2.29, "In52–O251": 2.17, "O86–O251": 1.43}, "broken_bonds_angstrom": {"In13–O90": 2.87, "In30–O86": 2.93, "In52–O86": 2.79}}], "r²SCAN": [{"eV_higher": 0.08, "net_spin_moment_mu_B": 0, "new_bonds_angstrom": {"In30–O251": 2.19, "In41–O86": 2.3, "In52–O251": 2.18, "O86–O251": 1.47}, "broken_bonds_angstrom": {"In30–O86": 2.96, "In52–O86": 2.76}}, {"eV_higher": 0.28, "net_spin_moment_mu_B": 0, "new_bonds_angstrom": {"In13–O174": 2.25, "In30–O251": 2.26, "In34–O64": 2.38, "In51–O251": 2.29, "O226–O251": 1.48}, "broken_bonds_angstrom": {"In13–O90": 2.78, "In34–O86": 2.84, "In46–O226": 2.96, "In51–O127": 3.04}}, {"eV_higher": 0.32, "net_spin_moment_mu_B": 0, "new_bonds_angstrom": {"In30–O251": 2.19, "In34–O251": 2.2, "In41–O86": 2.33, "O86–O251": 1.45}, "broken_bonds_angstrom": {"In30–O86": 3.01, "In34–O86": 2.95}}, {"eV_higher": 0.55, "net_spin_moment_mu_B": 0, "new_bonds_angstrom": {"In34–O251": 2.09, "In39–O251": 2.1, "O226–O251": 1.49}, "broken_bonds_angstrom": {"In34–O226": 2.88, "In39–O226": 2.75}}, {"eV_higher": 1.04, "net_spin_moment_mu_B": 2, "new_bonds_angstrom": {"In3–O251": 2.23, "In12–O251": 2.19, "In30–O251": 2.3}, "broken_bonds_angstrom": {"In12–O61": 2.69}}]}}, {"charge": "−1", "formation_energy_eV": {"HSE06": 3.33, "HISS": 3.77, "r²SCAN": 2.13}, "in_HSE06": {"net_spin_moment_mu_B": 1, "atoms": [{"atom": "O251", "bonds_angstrom": {"In5": 2.196, "In3": 2.242, "In30": 2.247}, "bond_angles_degrees": [87.9, 97.1, 170.4], "iao_charge": -0.56}, {"atom": "O173", "bonds_angstrom": {"In5": 2.088, "In38": 2.123, "In30": 2.185}, "bond_angles_degrees": [92.4, 122.3, 138.0], "iao_charge": -0.74, "iao_charge_in_the_clean_stack": -0.83}, {"atom": "In5", "bonds_angstrom": {"O202": 2.04, "O61": 2.077, "O173": 2.088, "O251": 2.196, "O128": 2.207}, "iao_charge": 1.22, "iao_charge_in_the_clean_stack": 1.2}, {"atom": "O239", "bonds_angstrom": {"In11": 2.047, "In8": 2.189, "In44": 2.193}, "bond_angles_degrees": [84.2, 118.7, 123.0], "iao_charge": -0.83, "iao_charge_in_the_clean_stack": -0.82}, {"atom": "O129", "bonds_angstrom": {"Hf169": 2.028, "Hf166": 2.116, "Hf131": 2.199}, "bond_angles_degrees": [104.4, 105.0, 115.7], "iao_charge": -0.77, "iao_charge_in_the_clean_stack": -0.78}, {"atom": "Hf147", "bonds_angstrom": {"O190": 2.01, "O203": 2.094, "O174": 2.14, "O185": 2.174, "O102": 2.183, "O201": 2.206}, "iao_charge": 1.66, "iao_charge_in_the_clean_stack": 1.64}], "new_bonds_angstrom": {"In3–O251": 2.24, "In5–O251": 2.2, "In30–O251": 2.25}, "broken_bonds_angstrom": {"In5–O239": 2.82, "O129–Hf147": 2.88}, "largest_move_of_a_host_atom_angstrom": {"within 5 Å": 0.38, "beyond": 0.48}, "hirshfeld_spins": {"O251": 0.66, "O173": 0.27}, "hyperfine_couplings_MHz": [{"atom": "O251", "isotope": "O-17", "isotropic": -39.9, "principal_values": [-258.7, 68.5, 70.5]}, {"atom": "O173", "isotope": "O-17", "isotropic": -36.2, "principal_values": [-129.8, 10.4, 10.7]}, {"atom": "In3", "isotope": "In-115", "isotropic": -83.4, "principal_values": [-84.8, -83.7, -81.7]}, {"atom": "O220", "isotope": "O-17", "isotropic": -12.6, "principal_values": [-31.3, -3.3, -3.2]}], "localised_orbitals": [{"eV": 2.72, "spin": "down", "filling": 0.0, "share_on_the_near_atoms": 0.94, "largest_shares": {"O251": 0.58, "O173": 0.24}}], "included_correction_for_periodic_images_eV": 0.04, "near_atoms_angstrom": {"O86": [0.13, 1.06, 0.42], "In34": [-1.43, -0.54, 1.35], "In41": [-0.98, -0.2, -2.16], "O226": [-0.1, -2.12, 1.34], "O58": [0.45, -1.76, -1.9], "O194": [-2.42, -0.91, -0.76], "In52": [1.47, 2.08, -1.04], "O99": [0.89, 0.78, -2.68], "In30": [0.86, 1.42, 2.47], "O69": [-2.08, 1.65, -1.52], "In4": [-1.42, 2.73, 0.33], "O85": [-2.68, 1.29, 1.16], "In39": [0.87, -3.07, -0.21], "O217": [-0.65, 0.16, 3.23], "O109": [2.86, -1.82, -0.56], "In32": [2.43, -0.73, -2.33], "O128": [2.95, 1.27, 1.71], "O251": [2.0, 0.22, 3.98], "In3": [0.33, -1.16, 4.56], "In11": [4.26, 2.66, 0.75], "O173": [1.79, 2.58, 4.06], "In5": [3.64, 1.66, 3.76], "O61": [4.95, 0.08, 3.44], "O185": [-1.59, -0.8, 6.05], "In8": [-4.03, 4.66, 2.14], "O239": [5.02, 3.67, 2.35], "In38": [1.24, 3.45, 5.92], "In44": [4.33, -5.33, 2.94], "O202": [4.95, 2.21, 5.23], "O102": [-3.21, -3.06, 6.13], "O203": [-0.94, -3.48, 7.43], "Hf147": [-2.31, -1.93, 7.76], "O190": [-0.68, -1.05, 8.55], "O174": [-4.01, -0.64, 7.64], "O201": [-3.46, -3.3, 9.04], "O129": [-2.62, -0.11, 9.97], "Hf166": [-4.61, 0.32, 9.37], "Hf131": [-1.7, 1.87, 10.22], "Hf169": [-2.81, -1.21, 11.66]}}, "change of HSE06's formation energy in a cell of twice the area, eV": 0.0, "higher_forms_without_the_electronic_search": {"r²SCAN": [{"eV_higher": 0.04, "net_spin_moment_mu_B": 1, "new_bonds_angstrom": {"In12–O251": 2.29, "In30–O251": 2.3, "In51–O251": 2.33}, "broken_bonds_angstrom": {"In51–O127": 2.92}}]}}, {"charge": "−2", "formation_energy_eV": {"HSE06": 4.53, "HISS": 5.37, "r²SCAN": 2.77}, "in_HSE06": {"net_spin_moment_mu_B": 0, "atoms": [{"atom": "O251", "bonds_angstrom": {"In5": 2.121, "In3": 2.185, "In12": 2.2, "In30": 2.332}, "bond_angles_degrees": [82.8, 93.0, 97.0, 99.9, 146.0, 156.8], "iao_charge": -0.85}, {"atom": "In5", "bonds_angstrom": {"O202": 2.047, "O173": 2.08, "O61": 2.119, "O251": 2.121, "O128": 2.277}, "iao_charge": 1.21, "iao_charge_in_the_clean_stack": 1.2}, {"atom": "O239", "bonds_angstrom": {"In11": 2.027, "In8": 2.131, "In44": 2.182}, "bond_angles_degrees": [85.4, 121.0, 124.0], "iao_charge": -0.84, "iao_charge_in_the_clean_stack": -0.82}, {"atom": "In12", "bonds_angstrom": {"O111": 2.108, "O220": 2.158, "O107": 2.185, "O130": 2.188, "O251": 2.2}, "iao_charge": 1.23, "iao_charge_in_the_clean_stack": 1.23}, {"atom": "O87", "bonds_angstrom": {"In47": 2.071, "In15": 2.077, "In29": 2.084}, "bond_angles_degrees": [102.2, 105.3, 138.8], "iao_charge": -0.84, "iao_charge_in_the_clean_stack": -0.82}, {"atom": "In20", "bonds_angstrom": {"O104": 2.009, "O97": 2.039, "O233": 2.066, "O70": 2.14}, "bond_angles_degrees": [98.5, 101.1, 106.9, 109.1, 117.5, 124.9], "iao_charge": 1.26, "iao_charge_in_the_clean_stack": 1.24}, {"atom": "O117", "bonds_angstrom": {"In45": 2.097, "In39": 2.098, "In23": 2.106}, "bond_angles_degrees": [99.2, 107.1, 130.9], "iao_charge": -0.82, "iao_charge_in_the_clean_stack": -0.82}, {"atom": "In24", "bonds_angstrom": {"O107": 2.075, "O202": 2.118, "O84": 2.143, "O68": 2.176, "O174": 2.294}, "iao_charge": 1.2, "iao_charge_in_the_clean_stack": 1.22}], "new_bonds_angstrom": {"In3–O251": 2.18, "In5–O251": 2.12, "In12–O251": 2.2, "In30–O251": 2.33, "In33–O80": 2.39, "In51–O61": 2.31}, "broken_bonds_angstrom": {"In5–O239": 3.22, "In12–O87": 2.86, "In20–O117": 2.81, "In24–O61": 3.17, "In37–O80": 2.83, "In46–O225": 3.05, "In51–O83": 2.78, "O129–Hf147": 2.94}, "largest_move_of_a_host_atom_angstrom": {"within 5 Å": 0.65, "beyond": 0.5}, "included_correction_for_periodic_images_eV": 0.15, "near_atoms_angstrom": {"O86": [0.09, 1.07, 0.4], "In34": [-1.43, -0.47, 1.32], "In41": [-0.98, -0.14, -2.17], "O226": [-0.13, -2.07, 1.35], "O58": [0.46, -1.68, -1.84], "O194": [-2.44, -0.84, -0.79], "In52": [1.47, 2.14, -1.05], "O99": [0.87, 0.83, -2.69], "In30": [0.88, 1.37, 2.48], "In4": [-1.44, 2.74, 0.32], "In39": [0.88, -3.0, -0.17], "O69": [-2.12, 1.7, -1.55], "O85": [-2.72, 1.31, 1.14], "O217": [-0.65, 0.16, 3.25], "O109": [2.9, -1.63, -0.42], "In32": [2.44, -0.66, -2.25], "O128": [2.91, 1.36, 1.64], "O70": [-0.33, 3.26, 2.15], "O251": [2.16, -0.2, 3.64], "O233": [2.42, 3.71, 0.23], "In3": [0.41, -1.21, 4.46], "O97": [-0.16, -4.82, 0.94], "O117": [2.44, -4.39, -0.08], "In20": [1.12, 4.7, 1.5], "O173": [1.76, 2.56, 4.04], "In11": [4.23, 2.75, 0.78], "O111": [4.17, -2.29, 1.92], "O220": [1.63, -2.78, 4.06], "In23": [4.24, -3.3, -0.08], "In5": [3.5, 1.44, 3.84], "In15": [-4.49, -2.65, 1.85], "In12": [3.58, -1.87, 3.9], "In47": [-2.96, -1.61, 4.5], "O61": [4.94, 0.08, 3.08], "In45": [2.99, 5.07, -1.38], "O84": [-3.82, 0.32, 4.88], "In8": [-3.99, 4.71, 2.16], "O104": [2.4, 5.41, 2.87], "O87": [-4.67, -2.63, 3.92], "O239": [5.1, 3.78, 2.3], "O130": [4.01, -3.92, 4.51], "O107": [4.03, -1.17, 5.92], "In44": [4.37, -5.25, 2.88], "O202": [4.93, 2.04, 5.17], "In24": [5.49, 0.28, 6.2], "In29": [-5.06, -3.97, 5.47], "O174": [-4.02, -0.67, 7.66], "O68": [5.14, 1.47, 7.98]}}, "change of HSE06's formation energy in a cell of twice the area, eV": -0.02, "higher_forms_without_the_electronic_search": {"r²SCAN": [{"eV_higher": 0.07, "net_spin_moment_mu_B": 0, "new_bonds_angstrom": {"In3–O251": 2.17, "In5–O251": 2.15, "In12–O251": 2.23, "In30–O251": 2.27, "In33–O80": 2.45}, "broken_bonds_angstrom": {"In5–O239": 3.08, "In12–O87": 2.83, "In37–O80": 2.76}}]}}], "to_add_to_HSE06's_formation_energies_eV": {"with O from amorphous In₂O₃ that is in equilibrium with the element In": 2.47}, "agreement_of_the_functionals": {"formation_energies_of_one_sign": "4 of 5"}, "run_times": ["r²SCAN relaxation in our DFT code, 37 runs (250 to 251 atoms): 114 to 3,910 s each on 16 vCPUs (AMD EPYC, AMD EPYC 9755, Intel Xeon, Intel Xeon 6975P-C).", "search of the defect's forms with the learned potential PET-MAD, 2 runs (251 atoms): 235 to 335 s each on 16 vCPUs (Intel Xeon).", "r²SCAN single point with a search for lower states in our DFT code, 6 runs (250 to 251 atoms): 160 to 333 s each on 32 vCPUs (AMD EPYC, Intel Xeon).", "r²SCAN rough single points on the proposed forms in our DFT code, 8 runs (251 atoms): 126 to 348 s each on 16 vCPUs (AMD EPYC, Intel Xeon).", "relaxations with a learned potential, and not DFT, 8 runs (251 atoms): 9 to 22 s each on one shared H100.", "HSE06 relaxation in our DFT code (250 atoms): 29 s on one H200.", "HSE06 single point with a search for lower states in our DFT code (250 atoms): 55 s on one H200.", "HSE06 relaxation in our DFT code, 8 runs (251 atoms): 431 to 4,771 s each on 32 vCPUs (AMD EPYC, Intel Xeon).", "HSE06 single point with a search for lower states in our DFT code, 9 runs (251 atoms): 58 to 395 s each on one H100.", "HSE06 single point with a search for lower states in our DFT code (251 atoms): 1,515 s on 32 vCPUs (AMD EPYC).", "HISS single point with a search for lower states in our DFT code, 5 runs (251 atoms): 76 to 114 s each on one H100.", "HISS single point with a search for lower states in our DFT code (250 atoms): 83 s on one H200.", "TASK single point with a search for lower states in our DFT code, 5 runs (251 atoms): 17 to 23 s each on one H100.", "TASK single point with a search for lower states in our DFT code (250 atoms): 154 s on 32 vCPUs (AMD EPYC).", "r²SCAN relaxation in our DFT code (250 atoms): 20 s on one H100.", "HSE06 relaxation in our DFT code (500 atoms): 877 s on 60 vCPUs (Intel Xeon).", "HSE06 relaxation in our DFT code, 5 runs (501 atoms): 73 to 215 s each on one H100."]}